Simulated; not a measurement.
{"formula": "Ta3Si", "space_group": "P4_2/n", "property": "surface energy and work function", "of": {"face": "(1 0 0)", "termination": "Ta, with Si at 0.12 Å and Ta at 0.68 Å beneath it as cut"}, "method": {"name": "r²SCAN on a slab", "program": "dft", "known_error": "In our r²SCAN tests, work functions were 0.2 eV too low on average and up to 0.7 (37 faces of 16 crystals), and five elements' mean surface energies within 21% of measurement; compounds' are untested."}, "notes": ["The surface stress is rough: in our test on one face of a metal, it went from 0.8 to 1.9 N/m with the mesh and the thickness.", "The cut breaks 41.7 Ta–Ta (2.69 to 3.61 Å) and 15.1 Ta–Si (2.58 to 2.66 Å) bonds per nm², for the two new faces together.", "The slab is bare and stoichiometric. A learned potential (PET-OMat) chose its cut and starting positions, from which r²SCAN relaxed it. A reconstruction may have been missed, and no other thickness was tried.", "The values leave out spin–orbit coupling."], "caution": "The crystal's structure or ground state is in some doubt; see the notes after the results.", "structure": {"origin_choice": 2, "cell": {"a": 10.168, "c": 5.194}, "sites": [["Ta", "8g", 0.0364, 0.563, 0.2357], ["Ta", "8g", 0.104, 0.2312, 0.0244], ["Ta", "8g", 0.1495, 0.6641, 0.7188], ["Si", "8g", 0.045, 0.2194, 0.5308]], "relaxed_in": "r²SCAN", "starting_structure": "a calculated one from the Materials Project", "slab": {"atoms": 64, "thickness_A": 20.3, "surface_cell": {"a": 5.19, "b": 10.17, "gamma": 90.0}}}, "values": {"surface_energy_J_per_m2": 2.91, "work_function_eV": 4.1, "tensile_surface_stress_averaged_over_directions_N_per_m": 2.0, "outer_atoms_move_out_from_slab_middle_A": {"Ta": -0.34}}, "ground_state": {"method": "r²SCAN", "program": "dft", "energy_above_hull_meV_per_atom": 0, "magnetic_order": "none"}, "notes_on_the_results": {"notes": ["The remaining notes are on the crystal's structure and ground state.", "Learned potentials relaxed some other structures of this formula and put them higher, and DFT didn't calculate them, so one may still be lower."]}, "run_times": {"this_property": ["The learned potential PET-OMat, first guess at the structure, which DFT may not use (32 atoms): 7 s on 4 vCPUs (Intel Xeon).", "The learned potential PET-OMat, screening and relaxations of candidate slabs, 4 runs: from 39 s (at most 112 atoms, 1 face) to 3.0 min (at most 112 atoms, 8 faces) on 16 vCPUs, summing to 7.2 min.", "r²SCAN relaxation in a fixed cell, 4 runs (64 atoms, cell with vacuum, 6 steps): from 53 s (21 k-points) to 2.6 min (28 k-points) on 16 vCPUs (AMD EPYC), summing to 5.8 min.", "r²SCAN single point, 7 runs: from 44 s (32 atoms, 468 k-points) to 2.5 min (64 atoms, 66 k-points, cell with vacuum) on 16 vCPUs (AMD EPYC), summing to 9.7 min.", "Together these used 6.0 vCPU-hours.", "These runs were for 4 cuts of its faces together."]}}